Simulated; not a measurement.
{"what": "The passage of one Cs atom through monolayer 1H-MoSe₂ with one Se vacancy in the upper face.", "series": ["Metals through monolayer 1H-MoSe₂ with one Se vacancy in the upper face (the metal changes)", "Cs through openings in monolayer 1H-MoSe₂ (the opening changes)", "Cs through sheets with one chalcogen vacancy in the upper face (the sheet changes)"], "method": "Plane-wave PAW DFT in our DFT code, with a smooth cutoff about 450 eV, Gaussian smearing of 0.01 eV, a dipole correction and a search for lower electronic states at each minimum and top. Structures, and every value that names no other method, are from r²SCAN+rVV10 on Γ alone, at its own lattice constant. The values of HSE06+rVV10, rev-vdW-DF2, RPBE are single points at those structures, and not their own minima or saddles. HSE06's rVV10 has our DFT code's own fitted damping. RPBE has no dispersion. Each value under energies includes the change that r²SCAN+rVV10 gave on a Γ-centred 3×3 k-mesh. The periodic cell is neutral, with one guest, and the sheet free-standing, with no substrate, metal film or field. Energies are static, with no zero-point or thermal terms, and with collinear spin and no spin–orbit coupling.", "search": "The learned potential PET-MAD-S 1.6 proposed the structures: it dropped the atom on up to ten spots of each face (or of one, where they're alike) and put it at 16 random places in the sheet, all within 2.5 Å of the defect's middle, and relaxed 8 ways through, of which 2 had their minima relaxed in DFT. The minima and tops given here were then relaxed in r²SCAN+rVV10, with every atom free and the cell fixed, the tops by a climbing elastic band. The atom was also dropped into the widest channel in r²SCAN+rVV10 itself. The path is the lowest over all those hops, which may be joined through copies by symmetry. Hops that looked far lower than the highest weren't climbed. No path was tried on which the atom stays behind in place of one of the sheet's, so a lower route may exist.", "lab_check": "The barriers are unchecked, as we found no measured one for a metal's passage through a known opening. Against related measurements, mostly on supported sheets or bulk crystals, r²SCAN+rVV10 missed two of our marks. Taking a top under the free atom's energy plus 0.3 eV as passable, it gave 4 of 5 reported outcomes (3 of them inferred with DFT's help), but not the only one that was blocked, Au at bilayer silica. For K on graphene it gave a binding 46% (0.46 eV) stronger, and a height just over 7% lower, than those on graphite, against marks of 25% and 7%. It met our marks on 6 bond lengths in graphene's holes (1.2% off on average; 4 are EXAFS fits of N-doped carbon powders) and on adatoms' sites and magnetism (5 of 6 right, but not Co's site).", "known_errors": "The search can miss a lower path or minimum. A second one, with other random starts and twice the effort, moved 5 of 58 random cases' barriers by over 0.1 eV: one down by 0.4 eV (53%), and four up by 8 to 14%. Another learned potential led DFT to a barrier over 0.1 eV lower in 2 of 27 (by 4 to 5%), and to such a deeper minimum in 1 of 28 (by 7% of its binding). Cells about twice as large moved 10 barriers by 0.05 eV on average (1.5% of their mean, but 45% of the smallest), and their binding energies by up to 7%, though the cases that depend most on the k-mesh weren't among them. In 4 cases VASP, on the same structures, differed by up to 0.02 eV in the barrier (at most 8%) and up to 0.13 eV in the binding energy (29% of that one).", "definitions": "A minimum counts if the guest has pulled none of the sheet's atoms from its place and lies within 3.3 Å of the defect's axis, or else only where no other was found. A landing is the lowest such one that an atom dropped from that side relaxed into, which can lie within the sheet, or at which the proposed paths stopped at over 2.2 Å from the middle on that side, if the way from there has the same top. A barrier is the path's top over that landing, so it leaves out the energy to get away again afterwards. The binding energy is the free atom's and the empty sheet's, less that of the deepest minimum that counts, which needn't lie on the path. A height is over the sheet's middle plane, as that lies about the atom. The solid metal is bcc Cs.", "empty_sheet": {"cell": "Mo27Se53", "unstrained_lattice_constant_A": 3.304, "faces_are_alike": false, "widest_straight_channel_radius_to_the_nuclei_A": 1.83, "cell_moment_muB": {"r²SCAN+rVV10": 0.0, "HSE06+rVV10": 0.0, "rev-vdW-DF2": 0.0, "RPBE": 0.0}, "highest_filled_and_lowest_empty_level_from_the_upper_vacuum_eV": {"r²SCAN+rVV10": [-5.6, -4.42], "HSE06+rVV10": [-5.84, -4.23]}, "about": "This is the lowest form that was found from starts near the plain cut. One whose atoms have hopped to other sites could be lower.", "largest_move_as_the_opening_relaxed_A": 0.16}, "free_atom_moment_muB": {"r²SCAN+rVV10": 1.0, "HSE06+rVV10": 1.0, "rev-vdW-DF2": 1.0, "RPBE": 1.0}, "energies": {"barrier_from_above_eV": {"r²SCAN+rVV10": 9.67, "HSE06+rVV10": 9.0, "rev-vdW-DF2": 9.26, "RPBE": 9.64}, "barrier_from_below_eV": {"r²SCAN+rVV10": 9.2, "HSE06+rVV10": 8.53, "rev-vdW-DF2": 8.79, "RPBE": 9.29}, "binding_energy_eV": {"r²SCAN+rVV10": 3.04, "HSE06+rVV10": 3.17, "rev-vdW-DF2": 2.59, "RPBE": 2.06}, "top_over_the_free_atom_eV": {"r²SCAN+rVV10": 6.63, "HSE06+rVV10": 5.83, "rev-vdW-DF2": 6.68, "RPBE": 7.58}, "deepest_minimum_over_the_solid_metal_eV": {"r²SCAN+rVV10": -2.27}, "top_over_the_solid_metal_eV": {"r²SCAN+rVV10": 7.41}, "deepest_minimum_over_an_adatom_on_the_perfect_sheet_eV": {"r²SCAN+rVV10": -1.21, "HSE06+rVV10": -1.35, "rev-vdW-DF2": -1.12, "RPBE": -1.06}, "top_over_an_adatom_on_the_perfect_sheet_eV": {"r²SCAN+rVV10": 8.46, "HSE06+rVV10": 7.64, "rev-vdW-DF2": 8.15, "RPBE": 8.59}}, "agreement": {"barrier_from_above": "The 4 functionals span 0.67 eV (7% of r²SCAN+rVV10's value), and agree on the sign.", "binding_energy": "The 4 functionals span 1.11 eV (37% of r²SCAN+rVV10's value), and agree on the sign.", "top_over_the_free_atom": "The 4 functionals span 1.75 eV (26% of r²SCAN+rVV10's value), and agree on the sign."}, "rates": {"about": "log₁₀ of the passages a second of an atom at the upper landing, by Arrhenius's law with an assumed, and not calculated, attempt frequency of 10¹³ per second. It leaves out getting away on the far side, and the atom's leaving by easier ways.", "at_100_C": {"r²SCAN+rVV10": -117.6, "HSE06+rVV10": -108.6, "rev-vdW-DF2": -112.1, "RPBE": -117.2, "spread_in_decades": 9.0}, "at_400_C": {"r²SCAN+rVV10": -59.4, "HSE06+rVV10": -54.4, "rev-vdW-DF2": -56.3, "RPBE": -59.2, "spread_in_decades": 5.0}}, "landing_from_above": {"height_A": 3.72, "nearest_neighbours_A": {"Se": [3.73, 3.73, 3.77, 3.77, 3.78, 3.78], "Mo": [4.11, 4.16, 4.16]}, "guest_hirshfeld_moment_muB": 0.01, "guest_bader_charge_e": 0.85, "largest_move_of_a_sheet_atom_A": 0.09, "cell_moment_muB": {"r²SCAN+rVV10": 1.0, "HSE06+rVV10": 1.0, "rev-vdW-DF2": 1.0, "RPBE": 1.0}, "highest_filled_and_lowest_empty_level_from_the_upper_vacuum_eV": {"r²SCAN+rVV10": [-4.22, -3.58], "HSE06+rVV10": [-4.67, -3.4]}}, "landing_from_below": {"height_A": -4.55, "nearest_neighbours_A": {"Se": [3.49, 3.49, 3.52]}, "guest_hirshfeld_moment_muB": 0.0, "guest_bader_charge_e": 0.89, "largest_move_of_a_sheet_atom_A": 0.1, "cell_moment_muB": {"r²SCAN+rVV10": 1.0, "HSE06+rVV10": 1.0, "rev-vdW-DF2": 1.0, "RPBE": 1.0}, "highest_filled_and_lowest_empty_level_from_the_upper_vacuum_eV": {"r²SCAN+rVV10": [-4.92, -4.24], "HSE06+rVV10": [-5.39, -4.07]}}, "top_of_the_path": {"height_A": -1.43, "nearest_neighbours_A": {"Se": [2.75, 2.99, 3.0, 3.47, 3.5], "Mo": [2.78, 3.17, 3.21, 3.85, 3.86]}, "guest_hirshfeld_moment_muB": 0.08, "guest_bader_charge_e": 0.6, "sheet_bonds_opened": ["Mo–Se from 2.49 to 5.50 Å"], "sheet_bonds_made": ["Mo–Se from 4.28 to 2.76 Å", "Mo–Se from 4.21 to 2.58 Å"], "largest_move_of_a_sheet_atom_A": 1.69, "cell_moment_muB": {"r²SCAN+rVV10": 1.0, "HSE06+rVV10": 1.0, "rev-vdW-DF2": 1.0, "RPBE": 1.0}, "highest_filled_and_lowest_empty_level_from_the_upper_vacuum_eV": {"r²SCAN+rVV10": [-5.1, -4.74], "HSE06+rVV10": [-5.43, -4.65]}, "energy_of_bending_the_sheet_alone_eV": 6.92}, "path": {"about": "From above to below, in r²SCAN+rVV10, without the finer mesh. Energies count from the landing from above, and the images' include the smearing's entropy.", "steps": [{"minimum_eV": 0.0, "height_A": 3.72, "nearest_neighbours_A": {"Se": [3.73, 3.73, 3.77, 3.77, 3.78, 3.78], "Mo": [4.11, 4.16, 4.16]}}, {"hop": "climbed", "top_eV": 9.63, "images_height_A": [3.72, 3.09, 2.04, 0.55, -1.43, -3.43, -4.47, -4.5, -4.59], "images_eV": [0.0, 2.68, 5.1, 7.97, 9.64, 5.97, 3.45, 0.84, 0.51], "images_cell_moment_muB": [1.0, 1.0, 1.0, 1.0, 1.0, 1.0, 1.0, 1.0, 1.0]}, {"minimum_eV": 0.51, "height_A": -4.59, "nearest_neighbours_A": {"Se": [3.5, 3.52, 3.52]}}, {"hop": "not climbed, as it looked far lower than the highest"}, {"minimum_eV": 0.47, "height_A": -4.55, "nearest_neighbours_A": {"Se": [3.49, 3.49, 3.52]}}], "crosses_this_far_from_the_axis_A": 0.8, "higher_paths_tops_eV": [11.12]}, "structures": {"about": "Cartesian positions in Å, from r²SCAN+rVV10, of the guest and of 24 of the sheet's atoms about its way.", "cell": [[14.866, 8.583, 0.0], [-14.866, 8.583, 0.0], [0.0, 0.0, 17.0]], "empty": ["Mo 3.26 -1.88 -0.04", "Mo 1.57 0.90 -0.10", "Se 3.19 0.00 1.62", "Se 3.29 0.02 -1.70", "Se -4.94 2.85 1.67", "Se -4.96 2.86 -1.64", "Mo -1.57 0.90 -0.10", "Se 0.00 0.00 -1.81", "Mo -3.29 3.79 0.00", "Se -1.60 2.76 1.62", "Se -1.66 2.84 -1.70", "Mo 0.00 3.77 -0.04", "Se 1.60 2.76 1.62", "Se 1.66 2.84 -1.70", "Mo -1.64 -4.75 0.00", "Mo -3.26 -1.88 -0.04", "Se -1.59 -2.76 1.62", "Se -1.63 -2.86 -1.70", "Mo 0.00 -1.81 -0.10", "Se 1.59 -2.76 1.62", "Se 1.63 -2.86 -1.70", "Mo -4.93 0.95 0.00", "Se -3.19 0.00 1.62", "Se -3.29 0.02 -1.70"], "landing_from_above": ["Cs 0.00 0.04 3.59", "Mo 3.29 -1.89 -0.03", "Mo 1.65 0.89 -0.13", "Se 3.22 -0.01 1.62", "Se 3.34 0.00 -1.72", "Se -4.94 2.85 1.66", "Se -4.96 2.86 -1.65", "Mo -1.64 0.88 -0.13", "Se 0.00 0.02 -1.80", "Mo -3.30 3.79 0.00", "Se -1.61 2.75 1.60", "Se -1.66 2.86 -1.70", "Mo 0.00 3.79 -0.03", "Se 1.61 2.75 1.60", "Se 1.66 2.86 -1.70", "Mo -1.64 -4.74 0.01", "Mo -3.29 -1.89 -0.04", "Se -1.60 -2.75 1.62", "Se -1.63 -2.86 -1.69", "Mo 0.00 -1.79 -0.09", "Se 1.60 -2.75 1.62", "Se 1.63 -2.85 -1.69", "Mo -4.95 0.95 0.00", "Se -3.22 -0.01 1.62", "Se -3.34 0.00 -1.73"], "landing_from_below": ["Cs -1.75 0.97 -4.65", "Mo 3.28 -1.90 -0.04", "Mo 1.56 0.90 -0.09", "Se 3.18 -0.01 1.62", "Se 3.29 0.02 -1.69", "Se -4.93 2.85 1.66", "Se -4.96 2.87 -1.65", "Mo -1.59 0.98 -0.14", "Se 0.00 -0.02 -1.79", "Mo -3.30 3.81 -0.01", "Se -1.60 2.79 1.61", "Se -1.66 2.91 -1.72", "Mo 0.00 3.80 -0.04", "Se 1.59 2.76 1.62", "Se 1.67 2.84 -1.69", "Mo -1.64 -4.76 -0.01", "Mo -3.28 -1.91 -0.03", "Se -1.57 -2.77 1.60", "Se -1.65 -2.88 -1.71", "Mo 0.05 -1.88 -0.13", "Se 1.61 -2.78 1.62", "Se 1.67 -2.89 -1.72", "Mo -4.94 0.96 -0.01", "Se -3.18 0.02 1.59", "Se -3.33 -0.01 -1.70"], "top_of_the_path": ["Cs -1.00 0.57 -1.73", "Mo 3.49 -2.00 -0.13", "Mo 1.96 0.64 -0.50", "Se 3.26 -0.09 1.49", "Se 3.81 -0.14 -1.87", "Se -4.81 2.78 1.61", "Se -4.94 2.85 -1.58", "Mo -3.03 1.74 -0.24", "Se 1.22 -0.70 -2.73", "Mo -3.32 4.26 0.03", "Se -1.64 2.93 1.47", "Se -1.83 3.44 -1.83", "Mo 0.00 3.95 -0.16", "Se 1.49 2.48 1.32", "Se 1.65 2.84 -1.85", "Mo -1.60 -4.67 -0.06", "Mo -3.43 -1.98 -0.15", "Se -1.41 -2.54 1.30", "Se -1.66 -2.84 -1.86", "Mo 0.41 -2.00 -0.53", "Se 1.70 -2.73 1.48", "Se 2.03 -3.21 -1.87", "Mo -5.36 0.74 0.03", "Se -3.37 -0.06 1.47", "Se -3.92 -0.14 -1.83"]}, "run_times": ["relaxation with r²SCAN+rVV10 in our DFT code (3 atoms): 7 s on 8 vCPUs (AMD EPYC).", "starting structures, relaxed by the learned potential PET-MAD-S 1.6 (80 atoms): 46 s on 4 vCPUs (AMD EPYC).", "r²SCAN+rVV10 relaxations in our DFT code, with searches for lower electronic states, 22 runs (80 to 81 atoms): 147 to 1,616 s each on 16 vCPUs (AMD EPYC, Intel Xeon).", "a search for resting places and paths, by the learned potential PET-MAD-S 1.6 (81 atoms): 1,058 s on 8 vCPUs (Intel Xeon).", "r²SCAN+rVV10 climbing elastic band in our DFT code, with a search for lower electronic states at its top, 2 runs (81 atoms): 2,648 to 2,896 s each on 16 vCPUs (AMD EPYC).", "single points in our DFT code, with searches for lower electronic states, by r²SCAN+rVV10, rev-vdW-DF2, RPBE, 5 runs (1 to 81 atoms): 65 to 3,381 s each on 16 vCPUs (AMD EPYC, Intel Xeon).", "HSE06+rVV10 single point in our DFT code, started from r²SCAN+rVV10's, with searches for lower electronic states, 4 runs (80 to 81 atoms): 50 to 91 s each on one H100.", "single points in our DFT code, with searches for lower electronic states, by r²SCAN+rVV10 (80 atoms): 1,413 s on 16 vCPUs (Intel Xeon).", "HSE06+rVV10 single point in our DFT code, started from r²SCAN+rVV10's, with searches for lower electronic states (1 atoms): 26 s on one H200.", "r²SCAN+rVV10 relaxation of the solid metal in our DFT code (1 atoms): 25 s on 8 vCPUs (Intel Xeon)."]}